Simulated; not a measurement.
{"formula": "Cu2ZnF8", "space_group": "P2_1/c", "property": "lattice thermal conductivity", "of": {"temperature_K": 600}, "method": {"name": "the phonons' Boltzmann equation with three-phonon, four-phonon and isotope scattering, and wave-like tunnelling between branches, on forces from r²SCAN", "program": "The DFT code, phono3py 4.13 and FourPhonon 1.3, with our own scripts for the force constants", "known_error": "In our tests near 300 K, some in PBEsol, crystals that were too anharmonic for this method or had imaginary modes came out at 0.3 to 4 times the measured value."}, "notes": ["The crystal is taken as perfectly ordered, and any mixing of its elements on one kind of site, as in a solid solution, would usually lower the conductivity, and greatly if their masses differ widely.", "An element's sites are numbered in the order in which the structure lists them.", "Wavevectors q are in the reciprocal axes of the conventional cell.", "The remaining notes are on the crystal's structure and ground state.", "In our tests on oxides and fluorides of Cu or Ag that is beyond divalent, the gap in r²SCAN was typically 45 to 65% narrower than HSE06's, which may itself be too wide."], "caution": "Some of these results are doubtful; see the notes after them.", "structure": {"cell": {"a": 5.303, "b": 4.926, "c": 10.636, "beta": 108.76}, "sites": [["Cu", "4e", 0.3719, 0.2404, 0.3148], ["Zn", "2a", 0, 0, 0], ["F", "4e", 0.0859, 0.2029, 0.1736], ["F", "4e", 0.1715, 0.2224, 0.4193], ["F", "4e", 0.3413, 0.7154, 0.5452], ["F", "4e", 0.4293, 0.7493, 0.2884]], "relaxed_in": "r²SCAN", "starting_structure": "a guess, made by putting other elements into another crystal's structure, and relaxing or resizing it with learned potentials"}, "values": {"conductivity_W_per_m_K": null}, "ground_state": {"method": "r²SCAN", "program": "dft", "energy_above_hull_meV_per_atom": 94, "magnetic_order": "none"}, "notes_on_the_results": {"notes": ["The conductivity isn't settled, since at 600 K the calculated widths of its phonons are on average 10.6% of their frequencies, and we trust this perturbation theory only up to 8%. Without four-phonon scattering, whose calculated rates are unsure once they are so high, the mean width would be 6.4%. The fitted force constants give no imaginary phonon.", "The solution itself came to 1.15 W/(m K), as a mean over directions. That and the figures below may be far off, and count as no values. In our tests, crystals that were too anharmonic mostly came out at 0.4 to 0.9 times their measured conductivities, but CuI at 4 times. The force constants were fitted to the forces in 70 randomly displaced supercells, with Born charges found by perturbation theory with r²SCAN.", "By direction, the solution came to 1.38 W/(m K) along a, 0.64 along b and 1.36 along c, and its principal values are 0.64, 1.28 and 1.55. The lowest lies along b.", "The heat capacity is 3.27 MJ/(m³ K). In displacements as large as classical thermal motion's, the cubic forces are 28% of the harmonic ones. The strongest bonds set that figure, which says little of a loosely held atom. Over all the modes, most of which carry little heat, the phonons' widths are on average 10.6% of their frequencies, and would be 6.4% without four-phonon scattering. Four-phonon collisions make 31% of the scattering of those that carry the heat.", "Half of the heat is carried by phonons below 41 cm⁻¹, and nine tenths below 169, in a spectrum that reaches 693 and whose widest gap runs from 359 to 490. Half is carried by free paths of over 5.9 nm, in modes that hold 0.59% of the heat capacity. Half is carried by phonons that are faster than 2.1 km/s, and half by those that live longer than 2.6 ps. These medians follow whichever modes still carry the heat, so more scattering can raise them. Those figures are of the mean over directions. In the worst one, half of the heat is carried by modes that hold 0.44% of the heat capacity, and the carriers' velocities have a median component that way of 1.4 km/s, and their lifetimes a median of 2.3 ps. In the best, those are 0.36%, 1.7 km/s and 2.5 ps.", "By frequency, in steps of 50 cm⁻¹ from zero, the shares of the heat are 60, 24, 5, 2, 2, 2 and 2%, with 4% above 350. By branch, counted from the lowest at each wavevector, the first 6 carry 24, 23, 22, 7, 3 and 2%, and the other 60 together 20%.", "These are the 8 modes with the largest shares of the heat on this mesh of 405 wavevectors, each with its number of equivalent wavevectors, its frequency, speed and lifetime, and their joint share: branch 3 at q = (0, 0, 1/5), ×2, 33 cm⁻¹, 4.9 km/s, 8.4 ps, 4.0%; branch 3 at q = (1/9, 0, 0), ×2, 36 cm⁻¹, 4.7 km/s, 5.1 ps, 2.6%; branch 1 at q = (0, 1/9, 1/5), ×4, 22 cm⁻¹, 2.7 km/s, 8.8 ps, 2.5%; branch 3 at q = (0, 1/9, 1/5), ×4, 40 cm⁻¹, 4.1 km/s, 3.6 ps, 2.5%; branch 3 at q = (1/9, 1/9, 0), ×4, 41 cm⁻¹, 4.1 km/s, 3.5 ps, 2.4%; branch 2 at q = (1/9, 0, 0), ×2, 22 cm⁻¹, 2.9 km/s, 11 ps, 2.1%; branch 3 at q = (1/9, 0, −1/5), ×2, 37 cm⁻¹, 4.2 km/s, 5.1 ps, 2.0%; branch 3 at q = (1/9, 1/9, −1/5), ×4, 40 cm⁻¹, 3.7 km/s, 3.5 ps, 1.9%. The modes nearest Γ also stand for the longer waves that the mesh misses, so their shares, and those of the lowest frequencies, depend on the mesh. The four-phonon rates are sampled at random, so the lifetime and share of a mode that is scattered mostly that way can be far off.", "It would be 31% higher without four-phonon scattering, the same with one isotope of each element, and the same by relaxation times. Tunnelling between modes gives 46% of it, or 0.54 W/(m K), which is left out of the shares of the heat above. Our own correction for the longest sound waves, which phono3py's mesh samples poorly, gives 8% of the conductivity. In grains of 100 nm, whose walls scatter every phonon, it is 1.09 W/(m K), or 95% as much. That includes 0.54 W/(m K) of tunnelling, which was calculated again with the walls' scattering added to the modes' widths. Of the heat in those grains, tunnelling aside, half is carried below 44 cm⁻¹ and nine tenths below 198, and the lowest three branches carry 66%. With tunnelling, the conductivity within such a grain is 1.31 W/(m K) along a, 0.60 along b and 1.27 along c. Tunnelling isn't calculated again for the mean values without four-phonon scattering and with one isotope of each element, but is held at 0.54 W/(m K).", "By the fitted force constants, the lowest optical mode at Γ is 52 cm⁻¹, with 61% of its kinetic energy on F (33% on F4 and 16% on F1) and 39% on Cu; and the lowest mode of the waves that double the cell, at q = (0, 0, 1/2), is 33 cm⁻¹, moving the atoms mostly along b, with 50% of its kinetic energy on F (13% on F4 and 13% on F3), 34% on Cu and 16% on Zn. Under 40 cm⁻¹ the fit can be off by tens of cm⁻¹, and can hide a weak instability. A mode can be low because its atoms are heavy, so these shares needn't show which atom is held most loosely.", "At 600 K its phonons are strongly damped. Heat then also shifts their frequencies, which is left out, and can change the value by a third or more.", "A separate calculation of its harmonic spectrum, by frozen waves, found no imaginary mode at its own wavevectors."]}, "run_times": {"this_property": ["Drawing of randomly displaced supercells: 2 s on 4 vCPUs (AMD EPYC).", "r²SCAN single point, 74 runs: from 10 s (66 atoms, 12 k-points) to 44 s (110 atoms, 12 k-points) on 16 vCPUs (AMD EPYC), summing to 28 min.", "r²SCAN DFPT permittivity and Born charges with their ground state (22 atoms, 105 k-points, further k-points of its own for the field's response): 50 s on 16 vCPUs (AMD EPYC).", "phono3py and FourPhonon, phonon Boltzmann transport with three-phonon scattering and randomly sampled four-phonon processes, after a fit of force constants to given forces (22 atoms, 405 three-phonon q-points): 11 min on 16 vCPUs (AMD EPYC).", "Together these used 11 vCPU-hours."]}}